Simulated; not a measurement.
{"formula": "VTe2", "space_group": "C2/m", "property": "core-level shift in X-ray photoemission", "of": {"line": "V 2p", "reference": "vanadium, in space group 229"}, "method": {"name": "r²SCAN without spin–orbit coupling, with a core electron lifted to the Fermi level on one atom in a supercell of 48 atoms, and the valence electrons relaxed (ΔSCF). Our own script subtracts the reference crystal's result", "program": "VASP 6.6.1", "known_error": "Our only tests on magnets were ten lines of Fe, Co, Ni, NiO, Co₃Sn₂S₂, CuBi₂O₄ and VN (to which r²SCAN gives moments), of which divalent Cu's lay 1.5 eV below the measured one, and the others from 0.7 below to 0.4 above, while in ionic oxides without moments most lines were about 1 eV too high."}, "notes": ["A positive shift is a higher binding energy than the reference's. The initial-state part is from the level's depth in the ground state, and the screening part is positive where the hole is screened less well than in the reference. Satellites, vibrations and surfaces are left out.", "The level's depth is from the crystal's own cell, and the screening part from two runs of the supercell with the same settings, with the hole and without. There the hole's atom is a species of its own, and the others may have softer PAW files.", "The reference was calculated at its measured structure.", "The remaining notes are on the crystal's structure and ground state.", "r²SCAN+rVV10 can give a metal moments that are too large, or that the real one lacks, and can choose the wrong order.", "r²SCAN's large moments on V made several metals' volumes over 5% too large in our tests."], "caution": "The crystal's structure or ground state is in some doubt; see the notes after the results.", "structure": {"cell": {"a": 6.256, "b": 3.823, "c": 6.493, "beta": 90.73}, "sites": [["V", "2a", 0, 0, 0], ["Te", "4i", 0.3335, 0, 0.7443]], "relaxed_in": "r²SCAN+rVV10", "starting_structure": "a calculated one from the Materials Project"}, "values": {"binding_energy_from_the_fermi_level_eV": 511.74, "binding_energy_shift_eV": -0.36, "initial_state_part_eV": 0.44, "screening_part_eV": -0.8, "counted_from": "the Fermi level", "reference_counted_from": "the Fermi level"}, "ground_state": {"method": "r²SCAN+rVV10", "program": "our DFT code", "energy_above_hull_meV_per_atom": 99, "magnetic_order": "ferromagnetic", "kind_of_order_is_decided_in_this_method": false}, "notes_on_the_results": {"notes": ["The spins were started in the crystal's ferromagnetic order. The reference, vanadium, is calculated with no moments allowed, so any shift includes what the moments themselves do. The calculated moment on V, if it is real, would split the line into a multiplet. That is left out, since the level is averaged over both spins, so a spectrum's tallest peak may lie elsewhere. The hole changes its atom's valence moment from 1.5 to 3.1 μB. A real line then has satellites, and this is the energy of its best screened part.", "The remaining notes are on the crystal's structure and ground state.", "The crystal's relaxation began in space group P-3m1 with 3 atoms in the primitive cell, and didn't keep that symmetry.", "The crystal lies 99 meV per atom above another structure of this formula, one built by analogy with a form of MnTe₂, in space group Pa-3.", "The magnetic order is undecided, since the lowest states are too close to rank with confidence."]}, "run_times": {"this_property": ["VASP, r²SCAN ground state with its core levels, 2 runs: 14 s (1 atom, 25×25×25 k-mesh) and 7.9 min (3 atoms, 2,890 k-points, spin-polarised) on 16 vCPUs.", "VASP, r²SCAN ΔSCF core-level binding energy from a ground state and a core-hole run, 2 runs: 2.9 min (27 atoms, 4×4×4 k-mesh) and 1.9 h (48 atoms, 3×3×3 k-mesh, spin-polarised) on 16 vCPUs (AMD EPYC).", "Together these used 33 vCPU-hours.", "Its runs, timed or not, include those on its reference."]}}